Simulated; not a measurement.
{"layers_of": "NH2", "formula": "H2N", "series": "Only the coverage changes.", "face": "CsCl-type RuSi(110)", "about": "Part of a network of reactions for the thermal atomic layer deposition of RuSi on itself. The slab was cut from the crystal at rev-vdW-DF2's lattice (a = 2.931 Å), and is 6.3 Å thick, with its lowest 50% of atoms held and Ru and Si outermost. In rev-vdW-DF2 it had the lowest surface energy of 8 endings of 5 low-index faces that aren't polar, each in its smallest cell, at chemical potentials midway between those of the film's equilibria with its two neighbouring solids. In rev-vdW-DF2's tests of this slab with Cl, CO and an adatom, a finer k-mesh than the energies' moved an energy of adsorption by up to 0.03 eV (1.5%), a wider cell (where the site was the same) by 0.02 eV (1.1%), and more held layers by 0.04 eV (2.2%), where the percentages are of those energies' mean size. The film is taken to be this form of the crystal, though it may grow in another, or be amorphous.", "method": "Plane-wave PAW DFT in our DFT code. rev-vdW-DF2 made the structures and vibrations, from starts that learned potentials proposed, and r²SCAN+rVV10, optB88-vdW and RPBE are single points on those structures. optB88-vdW is close kin to rev-vdW-DF2, so their agreement shows little. RPBE has no dispersion, so it binds large fragments too weakly, to the slab and to each other. A star marks what is adsorbed. Energies are electronic, with no zero-point energy unless they say so. PET-MAD ran with D3 dispersion. The slab is Ru32Si32, with its lowest 32 atoms held, in a cell of 0.97 nm² by 22.5 Å, with a dipole correction. Its k-mesh is 2×2 shifted for structures and 3×3 for energies, which are extrapolated from a Gaussian smearing of 0.2 eV. Each energy had a search for lower electronic states. rev-vdW-DF2's also tested for a magnet, and the other methods have spin only where it found one. Each layer is the lowest that was found with every copy whole and touching the slab, and with no atom of the slab over about 1.8 Å from its site. It has to repeat with the cell, so an order that doesn't fit is missed. Copies may not come within bonding distance, of about 1.25 single bonds, except by metal, Si or B atoms, or as bare P. Nothing here tests a layer against breaking up, or against a compound of the film.", "known_errors": ["Against 9 binding energies of H, O and small molecules on Ru, Rh and Ir, derived from measurements, the mean absolute error was 0.33 eV (29% of the mean size) in rev-vdW-DF2, 0.49 (43%) in r²SCAN+rVV10, 0.33 (29%) in optB88-vdW and 0.29 (25%) in RPBE. In rev-vdW-DF2, all of them were too strong. RPBE's error is mostly that of NH₃ and two alkanes, which it binds too weakly or not at all. In rev-vdW-DF2, 7 differences between them of over 0.2 eV (0.61 on average) were 25% off, and 100% had the right sign. So rev-vdW-DF2 missed our pass mark (0.2 eV and 25%, with differences under 50% off and 85% right in sign). Trends between faces are barely tested. No measured case had a halogen, a precursor or a large ligand, or was on Mo or a compound.", "Against the 7 densest layers seen in vacuum on Ru and Rh, the mean absolute error was 0.10 of a layer (17% of the mean size) in rev-vdW-DF2, 0.14 (23%) in r²SCAN+rVV10, 0.10 (17%) in optB88-vdW and 0.08 (14%) in RPBE. Ours end where one more molecule binds by under 30 kT, partly at assumed temperatures, and Cl's and Br's were 56% and 31% too dense in rev-vdW-DF2, though slow sticking may limit the measured ones. Against 2 measured falls of binding with coverage on Ru, the mean absolute error was 0.18 eV (41% of the mean size) in rev-vdW-DF2, 0.15 (34%) in r²SCAN+rVV10, 0.18 (40%) in optB88-vdW and 0.07 (16%) in RPBE. So rev-vdW-DF2 met our pass mark (20% in the layers, and 0.2 eV and 50% in the falls). No measured case was of a large ligand, or on Mo or a compound.", "For 42 random fragments and faces, a search twice as long from another seed differed by 0.010 eV a copy on average over 216 counts (4% of their mean change with coverage), and 0.24 at worst, where no atom of the slab had moved by over 0.8 Å. Where one had, it was 0.037 eV a copy on average over 69 counts (11% of their mean change with coverage), and 0.23 at worst.", "In 54 random cases with no spin in the narrower cells, VASP's r²SCAN+rVV10 gave the changes in a copy's mean energy with coverage within 0.011 eV of this program's on average (2.4% of their mean size), and 0.05 eV at worst."], "search": "At each count the learned potential PET-MAD began 64 to 96 relaxations, of ordered and random arrangements and of changes to the lowest. Another learned potential also ranked the lowest, with short anneals. DFT relaxed up to 4 of each count, and a lower one may exist.", "reaction": "NH3(g) → NH2* + 0.5 H2(g)", "how_to_read": "A further copy's energy is the mean for those added since the row before. Structures have z from the clean slab's highest atom. Distances between copies leave out H. Only the last listed copy vibrates, with everything else still, and it needn't be a typical one.", "clean_face_in_rev-vdW-DF2": {"sides_Å": [[10.15, 0.0], [-3.38, 9.57]], "repeats_of_its_smallest_cell": 8, "work_function_eV": 5.14, "highest_atoms_Å": "Si 6.77 5.98 -2.09; Si 1.69 5.98 -2.09; Si 5.08 3.59 -2.09; Si 8.46 1.20 -2.09; Si 0.00 3.59 -2.09; Si 3.38 1.20 -2.09; Si 3.38 8.38 -2.09; Si -1.69 8.37 -2.09; Ru 4.23 5.98 -2.18; Ru -0.85 5.98 -2.18; Ru 2.54 3.59 -2.18; Ru 5.92 1.20 -2.18; Ru 7.61 3.59 -2.18; Ru 0.85 1.20 -2.18; Ru 0.85 8.37 -2.18; Ru 5.92 8.37 -2.18; Si 5.08 7.18 0.00; Si 0.00 7.18 0.00; Si 3.39 4.79 0.00; Si 6.77 2.39 0.00; Si -1.69 4.79 0.00; Si 1.69 2.39 0.00; Si 5.08 0.00 0.00; Si 0.00 0.00 0.00; Ru 5.92 4.79 -0.15; Ru 0.85 4.79 -0.15; Ru 4.23 2.39 -0.15; Ru 7.62 0.00 -0.15; Ru -0.85 2.39 -0.15; Ru 2.54 0.00 -0.15; Ru 2.54 7.18 -0.15; Ru -2.54 7.18 -0.15"}, "layers": [{"copies": 1, "per_nm²": 1.0, "each_further_copy_eV": {"rev-vdW-DF2": -0.31, "r²SCAN+rVV10": -0.32, "optB88-vdW": -0.35, "RPBE": 0.18, "range": "0.53 eV, 183% of their mean size (0.04 eV without RPBE)", "signs": "differ, but only by RPBE's"}, "in_rev-vdW-DF2": {"copies_by_their_bonds": {"N to 1 Ru and 1 Si": 1}, "bonds_to_the_slab_Å": {"N–Ru": "2.26", "N–Si": "1.84"}, "mean_bader_charge_e": -0.63, "work_function_eV": 4.58, "largest_move_of_a_slab_atom_Å": 0.31, "the_last_copy's_wavenumbers_cm-1": "206 269 508 646 721 750 1503 3344 3446", "structure_Å": "N 3.92 7.12 1.72; H 3.85 7.95 2.31; H 3.84 6.27 2.28"}}, {"copies": 4, "per_nm²": 4.1, "each_further_copy_eV": {"rev-vdW-DF2": -0.23, "r²SCAN+rVV10": -0.25, "optB88-vdW": -0.28, "RPBE": 0.27, "range": "0.55 eV, 214% of their mean size (0.05 eV without RPBE)", "signs": "differ, but only by RPBE's"}, "mean_of_all_copies_eV": {"rev-vdW-DF2": -0.25, "r²SCAN+rVV10": -0.27, "optB88-vdW": -0.3, "RPBE": 0.25}, "in_rev-vdW-DF2": {"copies_by_their_bonds": {"N to 1 Ru and 1 Si": 4}, "bonds_to_the_slab_Å": {"N–Ru": "2.27 to 2.33", "N–Si": "1.84 to 1.85"}, "to_the_nearest_other_copy_Å": "4.12 to 4.26", "mean_bader_charge_e": -0.66, "work_function_eV": 3.3, "largest_move_of_a_slab_atom_Å": 0.43, "the_last_copy's_wavenumbers_cm-1": "204 257 491 634 666 726 1492 3343 3450", "structure_Å": "N 3.10 5.81 1.64; H 2.34 5.54 2.27; H 3.92 6.12 2.17; N 5.54 9.50 1.83; H 5.41 10.32 2.43; H 5.45 8.64 2.38; N -1.16 7.09 1.68; H -1.29 6.23 2.23; H -1.15 7.91 2.30; N 5.60 2.36 1.71; H 5.55 3.19 2.30; H 5.49 1.51 2.27"}}, {"copies": 6, "per_nm²": 6.2, "each_further_copy_eV": {"rev-vdW-DF2": -0.02, "r²SCAN+rVV10": -0.08, "optB88-vdW": -0.04, "RPBE": 0.6, "range": "0.68 eV, 368% of their mean size (0.06 eV without RPBE)", "signs": "differ, but only by RPBE's"}, "mean_of_all_copies_eV": {"rev-vdW-DF2": -0.17, "r²SCAN+rVV10": -0.2, "optB88-vdW": -0.21, "RPBE": 0.37}, "in_rev-vdW-DF2": {"copies_by_their_bonds": {"N to 1 Ru and 1 Si": 6}, "bonds_to_the_slab_Å": {"N–Ru": "2.29 to 2.35", "N–Si": "1.85 to 1.86"}, "to_the_nearest_other_copy_Å": "2.92 to 4.29", "mean_bader_charge_e": -0.68, "work_function_eV": 2.92, "largest_move_of_a_slab_atom_Å": 0.4, "the_last_copy's_wavenumbers_cm-1": "238 318 472 647 719 799 1464 3322 3441", "structure_Å": "N 3.00 5.78 1.73; H 2.20 5.55 2.32; H 3.78 6.13 2.29; N 3.96 -0.08 1.65; H 3.87 0.80 2.16; H 3.98 -0.87 2.30; N 5.66 2.31 1.63; H 5.58 3.18 2.15; H 5.70 1.50 2.25; N 5.55 9.45 1.82; H 5.44 10.28 2.41; H 5.48 8.59 2.38; N 7.35 4.70 1.61; H 7.40 3.90 2.25; H 7.30 5.58 2.12; N -1.10 7.06 1.61; H -1.04 6.24 2.22; H -1.16 7.92 2.15"}}, {"copies": 8, "per_nm²": 8.2, "each_further_copy_eV": {"rev-vdW-DF2": -0.03, "r²SCAN+rVV10": 0.1, "optB88-vdW": -0.31, "RPBE": 0.55, "range": "0.86 eV, 347% of their mean size (0.41 eV without RPBE)", "signs": "differ"}, "mean_of_all_copies_eV": {"rev-vdW-DF2": -0.14, "r²SCAN+rVV10": -0.13, "optB88-vdW": -0.24, "RPBE": 0.41}, "in_rev-vdW-DF2": {"copies_by_their_bonds": {"N to 1 Ru and 1 Si": 8}, "bonds_to_the_slab_Å": {"N–Ru": "2.36 to 2.37", "N–Si": "1.85"}, "to_the_nearest_other_copy_Å": "3.49", "mean_bader_charge_e": -0.69, "work_function_eV": 2.77, "largest_move_of_a_slab_atom_Å": 0.63, "the_last_copy's_wavenumbers_cm-1": "185 223 489 602 634 739 1472 3317 3441", "structure_Å": "N 1.86 4.57 1.85; H 1.81 5.42 2.40; H 1.74 3.73 2.43; N -1.54 6.96 1.85; H -1.58 7.81 2.41; H -1.65 6.12 2.43; N 5.24 9.35 1.85; H 5.20 10.21 2.40; H 5.12 8.52 2.43; N 5.38 5.66 1.85; H 6.20 5.90 2.40; H 4.63 5.27 2.43; N 5.23 2.17 1.85; H 5.19 3.02 2.41; H 5.11 1.33 2.43; N 8.76 3.27 1.84; H 9.58 3.52 2.40; H 8.02 2.88 2.43; N 2.00 8.06 1.85; H 2.82 8.30 2.40; H 1.25 7.67 2.43; N 1.99 0.87 1.85; H 2.81 1.11 2.41; H 1.25 0.48 2.43"}}, {"copies": 10, "per_nm²": 10.3, "each_further_copy_eV": {"rev-vdW-DF2": 0.2, "r²SCAN+rVV10": 0.01, "optB88-vdW": 0.37, "RPBE": 0.85, "range": "0.84 eV, 235% of their mean size (0.36 eV without RPBE)", "signs": "too near zero to tell"}, "mean_of_all_copies_eV": {"rev-vdW-DF2": -0.07, "r²SCAN+rVV10": -0.1, "optB88-vdW": -0.11, "RPBE": 0.5}, "in_rev-vdW-DF2": {"copies_by_their_bonds": {"N to 1 Ru and 1 Si": 6, "N to 1 Si": 2, "N to 1 Ru": 1, "N to 2 Ru": 1}, "bonds_to_the_slab_Å": {"N–Ru": "2.18 to 2.39", "N–Si": "1.79 to 1.88"}, "to_the_nearest_other_copy_Å": "2.74 to 3.07", "mean_bader_charge_e": -0.64, "work_function_eV": 2.86, "largest_move_of_a_slab_atom_Å": 0.58, "the_last_copy_is_bonded": "N to 1 Ru and 1 Si", "the_last_copy's_wavenumbers_cm-1": "272 316 477 657 758 818 1484 3289 3393", "structure_Å": "N 6.76 9.07 2.27; H 7.62 9.11 2.82; H 5.93 9.16 2.85; N 0.99 5.09 2.10; H 0.31 5.74 2.49; H 1.89 5.57 2.27; N 7.65 2.19 1.56; H 7.74 1.25 1.96; H 7.75 2.95 2.26; N 4.83 1.01 1.52; H 4.02 0.83 2.12; H 5.62 1.38 2.06; N -0.37 8.20 1.73; H 0.39 8.43 2.38; H -1.14 7.76 2.24; N 0.71 2.41 1.60; H 0.63 1.61 2.24; H 0.74 3.35 2.06; N 3.57 3.89 1.47; H 2.79 3.66 2.09; H 4.42 4.10 2.00; N -1.88 5.01 2.35; H -2.80 5.05 2.79; H -1.15 4.73 3.01; N 3.42 8.42 1.66; H 2.75 8.91 2.24; H 4.04 7.89 2.27; N 5.41 6.19 1.52; H 4.56 6.00 2.07; H 6.13 6.60 2.11"}}, {"copies": 12, "per_nm²": 12.3, "each_further_copy_eV": {"rev-vdW-DF2": 0.43, "r²SCAN+rVV10": 0.32, "optB88-vdW": 0.45, "RPBE": 1.26, "range": "0.94 eV, 153% of their mean size (0.13 eV without RPBE)", "signs": "agree"}, "mean_of_all_copies_eV": {"rev-vdW-DF2": 0.01, "r²SCAN+rVV10": -0.03, "optB88-vdW": -0.02, "RPBE": 0.62}, "in_rev-vdW-DF2": {"copies_by_their_bonds": {"N to 1 Ru and 1 Si": 8, "N to 1 Ru": 4}, "bonds_to_the_slab_Å": {"N–Ru": "2.17 to 2.24", "N–Si": "1.78 to 1.84"}, "to_the_nearest_other_copy_Å": "2.60 to 2.85", "mean_bader_charge_e": -0.6, "work_function_eV": 3.08, "largest_move_of_a_slab_atom_Å": 0.74, "the_last_copy_is_bonded": "N to 1 Ru and 1 Si", "the_last_copy's_wavenumbers_cm-1": "362 409 597 840 907 1212 1466 2249 3327", "structure_Å": "N 2.59 0.00 2.10; H 1.89 0.48 2.67; H 3.49 0.34 2.47; N 0.89 4.94 2.12; H 1.49 4.33 2.67; H 1.18 5.89 2.36; N 0.33 2.04 1.84; H 0.05 2.71 2.56; H 0.16 1.09 2.18; N 5.97 4.79 2.10; H 5.27 5.27 2.67; H 6.87 5.12 2.47; N 3.71 6.83 1.84; H 3.43 7.50 2.56; H 3.54 5.88 2.18; N 1.86 8.78 1.37; H 1.10 8.47 1.98; H 2.71 9.15 1.90; N 8.63 4.00 1.37; H 7.87 3.68 1.98; H 9.48 4.36 1.90; N 7.66 0.15 2.11; H 7.95 1.10 2.36; H 8.26 -0.46 2.67; N -0.83 7.07 1.41; H -0.86 8.02 1.93; H -0.79 6.25 2.03; N 6.56 7.62 1.81; H 6.86 6.96 2.52; H 6.72 8.57 2.14; N 3.17 2.84 1.81; H 3.48 2.17 2.52; H 3.34 3.79 2.14; N 5.94 2.28 1.41; H 5.98 1.46 2.03; H 5.91 3.24 1.93"}}, {"copies": 13, "per_nm²": 13.4, "each_further_copy_eV": {"rev-vdW-DF2": 2.31, "r²SCAN+rVV10": 2.43, "optB88-vdW": 2.32, "RPBE": 3.09, "range": "0.78 eV, 31% of their mean size (0.12 eV without RPBE)", "signs": "agree"}, "mean_of_all_copies_eV": {"rev-vdW-DF2": 0.19, "r²SCAN+rVV10": 0.16, "optB88-vdW": 0.16, "RPBE": 0.81}, "in_rev-vdW-DF2": {"copies_by_their_bonds": {"N to 1 Ru and 1 Si": 7, "N to 1 Ru": 4, "N to 1 Si": 2}, "bonds_to_the_slab_Å": {"N–Ru": "2.14 to 2.25", "N–Si": "1.78 to 1.86"}, "to_the_nearest_other_copy_Å": "2.57 to 2.80", "mean_bader_charge_e": -0.61, "work_function_eV": 3.23, "largest_move_of_a_slab_atom_Å": 0.67, "the_last_copy_is_bonded": "N to 1 Ru and 1 Si", "the_last_copy's_wavenumbers_cm-1": "365 405 541 748 847 1072 1487 2849 3409", "structure_Å": "N 7.91 0.39 1.93; H 8.26 -0.40 2.47; H 8.49 1.20 2.15; N 0.84 2.31 1.28; H 0.88 3.25 1.82; H 0.83 1.49 1.88; N 2.84 0.50 1.98; H 3.81 0.34 2.26; H 2.75 1.50 2.12; N 4.79 7.14 2.42; H 5.50 7.17 3.16; H 3.87 7.36 2.79; N -2.20 6.19 1.86; H -3.07 6.03 2.36; H -1.47 6.67 2.42; N 0.06 7.47 2.39; H 0.58 6.89 3.03; H -0.33 8.32 2.82; N 8.53 3.41 1.75; H 7.70 2.96 2.16; H 9.27 3.44 2.45; N 3.41 3.75 1.41; H 2.57 3.53 1.96; H 4.23 3.93 2.02; N 5.79 4.54 2.13; H 5.28 5.33 2.53; H 6.63 4.41 2.70; N 2.22 8.73 1.40; H 3.05 9.15 1.88; H 1.50 8.36 2.05; N 5.85 2.09 1.32; H 5.70 2.95 1.92; H 6.03 1.25 1.87; N 0.92 4.77 2.12; H 0.15 5.13 2.68; H 1.75 5.31 2.41; N -2.95 8.92 1.51; H -3.68 8.68 2.18; H -2.05 9.20 1.97"}}, {"copies": 14, "per_nm²": 14.4, "each_further_copy_eV": {"rev-vdW-DF2": 1.39, "r²SCAN+rVV10": 1.37, "optB88-vdW": 1.42, "RPBE": 2.25, "range": "0.88 eV, 55% of their mean size (0.05 eV without RPBE)", "signs": "agree"}, "mean_of_all_copies_eV": {"rev-vdW-DF2": 0.28, "r²SCAN+rVV10": 0.24, "optB88-vdW": 0.25, "RPBE": 0.92}, "in_rev-vdW-DF2": {"copies_by_their_bonds": {"N to 1 Ru and 1 Si": 8, "N to 1 Ru": 4, "N to 1 Si": 2}, "bonds_to_the_slab_Å": {"N–Ru": "2.14 to 2.28", "N–Si": "1.80 to 1.83"}, "to_the_nearest_other_copy_Å": "2.58 to 2.72", "mean_bader_charge_e": -0.61, "work_function_eV": 3.16, "largest_move_of_a_slab_atom_Å": 0.55, "the_last_copy_is_bonded": "N to 1 Ru and 1 Si", "the_last_copy's_wavenumbers_cm-1": "397 429 569 973 1006 1110 1510 2743 2984", "structure_Å": "N 7.96 0.43 1.97; H 8.93 0.35 2.27; H 7.74 1.40 2.15; N 0.76 2.17 1.29; H 0.66 3.07 1.88; H 0.73 1.31 1.84; N 2.88 0.43 1.97; H 3.86 0.36 2.27; H 2.66 1.40 2.16; N 5.22 7.46 2.35; H 5.55 6.78 3.04; H 4.78 8.29 2.77; N -2.13 6.17 1.79; H -3.03 6.13 2.25; H -1.40 6.66 2.33; N 0.14 7.46 2.36; H 0.48 6.79 3.04; H -0.30 8.29 2.77; N 8.42 3.43 1.62; H 7.54 3.13 2.03; H 9.15 3.49 2.33; N 3.34 3.43 1.62; H 2.47 3.13 2.03; H 4.07 3.49 2.33; N 5.73 4.57 2.23; H 4.99 5.06 2.72; H 6.57 4.67 2.82; N 2.24 8.88 1.39; H 3.15 9.16 1.84; H 1.56 8.43 2.03; N 5.83 2.17 1.29; H 5.73 3.07 1.88; H 5.81 1.31 1.84; N 0.66 4.57 2.23; H -0.09 5.07 2.72; H 1.49 4.67 2.81; N 2.95 6.17 1.78; H 2.05 6.13 2.25; H 3.67 6.66 2.33; N -2.83 8.88 1.39; H -3.51 8.42 2.03; H -1.93 9.16 1.84"}}, {"copies": 16, "per_nm²": 16.5, "mean_of_all_copies_eV": {"rev-vdW-DF2": 0.52, "r²SCAN+rVV10": 0.47, "optB88-vdW": 0.47, "RPBE": 1.16}, "in_rev-vdW-DF2": {"copies_by_their_bonds": {"N to 1 Ru and 1 Si": 8, "N to 1 Ru": 4, "N to 1 Si": 4}, "bonds_to_the_slab_Å": {"N–Ru": "2.12 to 2.26", "N–Si": "1.79 to 1.84"}, "to_the_nearest_other_copy_Å": "2.48 to 2.49", "mean_bader_charge_e": -0.64, "work_function_eV": 2.86, "largest_move_of_a_slab_atom_Å": 1.53, "the_last_copy_is_bonded": "N to 1 Ru", "the_last_copy's_wavenumbers_cm-1": "303 359 418 720 843 925 1578 3284 3407", "structure_Å": "N 2.25 4.71 1.28; H 1.87 4.19 2.09; H 2.17 5.69 1.57; N 3.94 7.11 1.28; H 3.56 6.59 2.09; H 3.86 8.09 1.57; N -0.59 4.80 1.39; H -0.81 4.05 2.05; H -0.73 5.70 1.92; N 6.18 0.01 1.39; H 5.96 -0.73 2.05; H 6.04 0.91 1.92; N -1.84 6.75 2.26; H -2.32 5.87 2.50; H -2.20 7.43 2.93; N 4.92 1.96 2.26; H 4.45 1.08 2.50; H 4.57 2.65 2.93; N 3.94 4.64 3.10; H 3.11 4.25 3.55; H 4.74 4.48 3.71; N -2.83 9.43 3.10; H -3.66 9.04 3.55; H -2.03 9.26 3.71; N 5.63 7.03 3.10; H 4.80 6.64 3.55; H 6.43 6.87 3.71; N 2.25 2.25 3.10; H 1.42 1.86 3.55; H 3.05 2.08 3.71; N 9.02 -0.07 1.28; H 8.64 -0.59 2.09; H 8.94 0.91 1.57; N 6.62 4.35 2.26; H 6.14 3.47 2.50; H 6.26 5.04 2.93; N 0.56 2.32 1.28; H 0.17 1.80 2.09; H 0.48 3.30 1.57; N 7.87 2.40 1.39; H 7.65 1.66 2.05; H 7.73 3.31 1.92; N 1.10 7.19 1.39; H 0.88 6.45 2.05; H 0.96 8.09 1.92; N -0.15 9.14 2.26; H -0.51 9.83 2.93; H -0.63 8.26 2.50"}}], "denser_layers": "With 17 copies PET-MAD's relaxations left no such layer: two copies came within bonding distance (32 starts). DFT didn't try that count. So the last row is where the search ended, and a real layer may saturate before or after it.", "unevenness": "In rev-vdW-DF2 these counts lie above patches of a thinner and a denser layer: 13 (0.46 eV a cell). Either the copies gather into islands, or the denser layer rebuilds the face, or the cell or the search missed a lower arrangement.", "lower_structures": ["In rev-vdW-DF2, with 13 in the cell, a start in which two copies came within bonding distance ended 1.35 eV a cell lower, so that layer is at best metastable."], "whether_the_methods_agree_on_further_copies": {"margin_eV": 0.05, "on_each_member's_sign": {"agree": 3, "disagree": 4, "too_close_to_tell": 1}, "on_each_pair's_order": {"agree": 24, "disagree": 2, "too_close_to_tell": 2}}, "doubts": ["Some of these results are doubtful; see the notes after them."], "notes_on_the_results": {"doubts": ["With 16 in the cell, atoms of the slab move by up to 1.5 Å, which the listed structures don't show. So those energies include a lifting of atoms or a rebuilding of the face, which wasn't searched for itself. They can lie several eV a cell above the lowest, so no further copy's energy is listed between such a row and the next."]}, "run_times": ["a search for a fragment's layers with the learned potential PET-MAD (124 atoms): 5,334 s on 16 vCPUs (AMD EPYC).", "anneals by molecular dynamics, and relaxations with a learned potential, and not DFT, 9 runs (67 to 112 atoms): 95 to 163 s each on one shared H100.", "relaxations with a learned potential, and not DFT, 9 runs (67 to 112 atoms): 1 to 3 s each on one shared H100.", "rev-vdW-DF2 relaxation of a slab in our DFT code, 32 runs (64 to 112 atoms): 22 to 242 s each on 16 vCPUs (AMD EPYC, Intel Xeon).", "rev-vdW-DF2 single point on a slab in our DFT code, with a search for lower electronic states, 11 runs (64 to 112 atoms): 13 to 295 s each on 16 vCPUs (AMD EPYC).", "r²SCAN+rVV10 single point on a slab in our DFT code, with a search for lower electronic states, 10 runs (64 to 112 atoms): 57 to 141 s each on 16 vCPUs (AMD EPYC, Intel Xeon).", "optB88-vdW single point on a slab in our DFT code, with a search for lower electronic states, 10 runs (64 to 112 atoms): 25 to 59 s each on 16 vCPUs (AMD EPYC, Intel Xeon).", "RPBE single point on a slab in our DFT code, with a search for lower electronic states, 10 runs (64 to 112 atoms): 15 to 45 s each on 16 vCPUs (AMD EPYC, Intel Xeon).", "rev-vdW-DF2 force constants of an adsorbate by finite differences in our DFT code, 9 runs (67 to 112 atoms): 221 to 338 s each on 16 vCPUs (AMD EPYC)."]}